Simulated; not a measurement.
{"step": "SiHBr* → SiH* + Br*", "face": "W(110)", "about": "Part of a network of reactions for the thermal atomic layer deposition of W on itself. The slab was cut from the crystal at rev-vdW-DF2's lattice (a = 3.172 Å), and is 6.7 Å thick, with its lowest 50% of atoms held. In rev-vdW-DF2's tests of this slab with Cl, CO and an adatom, a finer k-mesh than the energies' moved an energy of adsorption by up to 0.04 eV (2.1%), a wider cell (where the site was the same) by 0.010 eV (0.5%), and more held layers by 0.02 eV (0.8%), where the percentages are of those energies' mean size.", "method": "Plane-wave PAW DFT in our DFT code. rev-vdW-DF2 made the structures and vibrations, from starts that learned potentials proposed, and r²SCAN+rVV10, optB88-vdW and RPBE are single points on those structures. optB88-vdW is close kin to rev-vdW-DF2, so their agreement shows little, and RPBE has no dispersion, so it binds large fragments too weakly. A star marks what is adsorbed. Each fragment is alone in its cell on a clean face, where a film that grows is crowded and rough. Energies are electronic, with no zero-point energy unless they say so. The slab is W64, with its lowest 32 atoms held, in a cell of 1.14 nm² by 25 Å, with a dipole correction. Its k-mesh is 3×3 for structures and 3×3 for energies, which are extrapolated from a Gaussian smearing of 0.2 eV. Each energy had a search for lower electronic states. rev-vdW-DF2's also tested for a magnet, and the other methods have spin only where it found one. Wavenumbers are with the slab held still, so by the reduced mass the stretch of a bond to one of its atoms is too low, by up to about half where that atom is much the lighter. Reactants and products are each at their lowest found, and apart, from runs that aren't among those timed here. Atoms count as bonded within 1.22 times the sum of their covalent radii plus 0.1 Å, and hollows of different stacking aren't told apart.", "search": "The learned potential PET-MAD began 18 scans and 40 guesses with the bonds half made, and refined the lowest, which it also tried at 24 other places. Another learned potential climbed from 32 copies of the lowest tops. DFT tried 2 of the lowest paths, and a lower one may exist. Moves between sites and conformers are taken to be faster than the step. One calculator jumped between all these structures, which is the likely cause of any warning on its trajectory's energy.", "known_errors": ["Against 15 barriers of small molecules on Ru, Rh, Ir and NiAl, derived from measurements (three are those of functionals that match molecular beams, one of them RPBE), the mean absolute error was 0.41 eV (46% of the mean size) in rev-vdW-DF2, 0.50 (55%) in r²SCAN+rVV10, 0.35 (39%) in optB88-vdW and 0.16 (18%) in RPBE. On average rev-vdW-DF2 put the 7 from the gas 0.56 eV (77%) too low, the 5 splittings on the surface 0.29 eV (31%) too low and the 3 recombinations 0.28 eV (22%) too high. In rev-vdW-DF2, 29 differences between them of over 0.2 eV (0.87 on average) were 58% off, and 86% had the right sign. So rev-vdW-DF2 missed our pass mark (0.2 eV and 25%, with differences under 50% off and 85% right in sign). RPBE met it. Trends between faces are barely tested. No measured case had a halogen, a precursor or a large ligand, or was on Mo or a silicide.", "A random 162 steps were searched again on PET-MAD alone, about three times as hard and from another seed. In rev-vdW-DF2 its top was over 0.1 eV lower (about 14% of a typical barrier) in 24, and that much higher in 11. Only 10 of the lower ones were converged saddles that lead to the products, and those were at most 0.5 eV lower.", "As a test of the program alone, VASP made r²SCAN+rVV10 single points on the same structures for 1099 steps of smaller fragments without spin. Its barriers differed from our DFT code's by a mean 0.004 eV (0.6% of their mean size), and by at most 0.03."], "outcome": "The top is a saddle that was converged on DFT's forces, with a negative curvature along its mode. DFT relaxations from its two sides gave the structures before and after it. Those could stop at 0.05 eV/Å, so either may be a shelf and no true minimum.", "top_above_the_reactants_eV": {"rev-vdW-DF2": 0.25, "r²SCAN+rVV10": 0.4, "optB88-vdW": 0.25, "RPBE": 0.56, "range": "0.31 eV, 85% of their mean size (0.15 eV without RPBE)"}, "reaction_energy_eV": {"rev-vdW-DF2": -1.03, "r²SCAN+rVV10": -1.13, "optB88-vdW": -1.02, "RPBE": -0.75, "range": "0.38 eV, 39% of their mean size (0.11 eV without RPBE)", "signs": "agree"}, "rates": {"about": "By transition-state theory, at kT/h over the highest in free energy of the top and the two sides, with no tunnelling, diffusion or count of equivalent paths. Where two fragments meet, a constant is per site, and is to be multiplied by both coverages. The adsorbate's atoms vibrate harmonically on a rigid slab, with imaginary modes and those under 50 cm⁻¹ raised to that, which understates the entropy of what is loosely bound.", "°C": [200, 300, 400], "forward": {"rev-vdW-DF2_zero_point_change_to_the_top_eV": -0.02, "rev-vdW-DF2_prefactor_over_the_top_at_300_°C_per_s": "1.5e+12", "log10_rate_constant_per_s": {"rev-vdW-DF2": [9.7, 10.2, 10.5], "r²SCAN+rVV10": [8.1, 8.8, 9.3], "optB88-vdW": [9.7, 10.2, 10.5], "RPBE": [6.4, 7.4, 8.2], "range": [3.3, 2.8, 2.3], "range_without_RPBE": [1.6, 1.4, 1.2]}}, "backward": {"rev-vdW-DF2_zero_point_change_to_the_top_eV": -0.03, "rev-vdW-DF2_prefactor_over_the_top_at_300_°C_per_s": "5.0e+12", "log10_rate_constant_per_s": {"rev-vdW-DF2": [-0.6, 1.7, 3.3], "r²SCAN+rVV10": [-3.3, -0.5, 1.4], "optB88-vdW": [-0.5, 1.8, 3.5], "RPBE": [-1.0, 1.4, 3.1], "range": [2.8, 2.3, 2.1], "range_without_RPBE": [2.8, 2.3, 2.1]}}}, "in_rev-vdW-DF2": {"apart": {"SiHBr*": "Si to 4 W; H to 1 W", "Br*": "Br to 3 W", "SiH*": "Si to 4 W"}, "along_the_path": {"before": {"eV_against_the_top_on_the_structures_mesh": -0.05, "parting_Si1–Br3_Å": 2.43, "bonded": "Si to 3 W; H to 1 W; Br to 1 W"}, "top": {"eV_against_the_top_on_the_structures_mesh": 0.0, "parting_Si1–Br3_Å": 2.7, "bonded": "Si to 3 W; H to 1 W; Br to 1 W"}, "after": {"eV_against_the_top_on_the_structures_mesh": -0.8, "parting_Si1–Br3_Å": 3.67, "bonded": "Si to 3 W; H to 1 W; Br to 3 W"}}, "at_the_top": {"bonds_to_the_slab_Å": {"Si1–W(s)": [2.47, 2.6, 2.84], "H2–W(s)": [1.9], "Br3–W(s)": [2.62]}, "own_bonds_Å": {"Si1–H2": 1.68, "Si1–Br3": 2.7}, "bader_charge_e": -0.61, "bader_charges_e": {"Si1": 0.38, "H2": -0.53, "Br3": -0.47}, "work_function_eV": {"clean": 5.02, "with_it": 4.95}, "d_band_centre_of_the_bonded_atoms_when_clean_eV": 0.0, "largest_move_of_a_slab_atom_Å": 0.09, "wavenumbers_cm-1": "70i 27 107 159 202 288 457 1001 1317", "structure_Å": "Si1 0.00 0.00 2.01; H2 1.58 -0.57 1.97; Br3 0.54 2.58 2.57; W(s) -1.25 -0.71 0.01; W(s) 0.65 1.94 0.03; W(s) 1.59 -0.67 0.07"}}, "run_times": ["a search for a fragment's poses with the learned potential PET-MAD (67 atoms): 150 s on 16 vCPUs (Intel Xeon).", "a search for a step's saddles with the learned potential PET-MAD (67 atoms): 607 s on 16 vCPUs (Intel Xeon).", "rev-vdW-DF2 search for a saddle and its ends in our DFT code, with the learned potential PET-MAD choosing the steps, 2 runs (67 atoms): 817 to 1,408 s each on 16 vCPUs (AMD EPYC, Intel Xeon).", "rev-vdW-DF2 relaxation of a slab in our DFT code (64 atoms): 78 s on 16 vCPUs (Intel Xeon).", "rev-vdW-DF2 single point on a slab in our DFT code, with a search for lower electronic states, 3 runs (64 to 67 atoms): 122 to 349 s each on 16 vCPUs (AMD EPYC, Intel Xeon).", "r²SCAN+rVV10 single point on a slab in our DFT code, with a search for lower electronic states, 2 runs (64 to 67 atoms): 151 to 154 s each on 16 vCPUs (AMD EPYC).", "optB88-vdW single point on a slab in our DFT code, with a search for lower electronic states, 2 runs (64 to 67 atoms): 45 to 48 s each on 16 vCPUs (AMD EPYC).", "RPBE single point on a slab in our DFT code, with a search for lower electronic states, 2 runs (64 to 67 atoms): 29 to 265 s each on 16 vCPUs (AMD EPYC, Intel Xeon).", "searches for saddles and their ends with a learned potential, and not DFT (67 atoms): 5 s on one shared H100.", "rev-vdW-DF2 force constants of an adsorbate by finite differences in our DFT code (67 atoms): 1,104 s on 16 vCPUs (Intel Xeon)."]}